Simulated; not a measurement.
{"formula": "Rb2O2H2SeCl4", "space_group": "Cmc2_1", "property": "dielectric response", "method": {"name": "r²SCAN perturbation theory, at 0 K", "program": "dft"}, "notes": ["Harmonic stretches of bonds to H lie several per cent above the real ones.", "Any group that turns in the real crystal, and would add to the static permittivity, is held here in one orientation.", "The indices and the reflectance, at normal incidence, hold well below the gap and above the vibrations, and the polarisability is by Clausius and Mossotti's relation. A single permittivity is a mean over directions, and the single index and the reflectance follow from the mean electronic permittivity. The principal indices are listed lowest first, and the birefringence is their spread.", "Tensors have x along a and y in the plane of a and b, and a Born tensor is that of the atom at its site's listed position, with a row for each direction of the field. An element's sites are numbered in the structure's order.", "The listed frequencies are harmonic, at Γ and transverse, with each degenerate set given once. Stability away from Γ wasn't calculated.", "The static permittivity is for a cell that keeps its shape, so it leaves out any part from a piezoelectric strain.", "The remaining notes are on the crystal's structure and ground state.", "The gap in r²SCAN is typically 20 to 30% too narrow, by our tests."], "values": {"static_permittivity": 10.1, "electronic_permittivity": 3.0, "ionic_permittivity": 7.06, "refractive_index": 1.73, "principal_refractive_indices": [1.583, 1.797, 1.806], "birefringence": 0.224, "reflectance_below_the_gap": 0.072, "electronic_polarisability_Å3_per_formula_unit": 23.0, "static_permittivity_tensor": [[15.3, 0, 0], [0, 10.1, 0], [0, 0, 4.78]], "electronic_permittivity_tensor": [[3.23, 0, 0], [0, 3.26, 0], [0, 0, 2.51]], "born_charges_e": [{"site": "Rb", "mean": 1.23, "tensor": [[1.21, -0.36, 0.03], [-0.3, 1.21, 0.04], [0.06, -0.05, 1.26]]}, {"site": "O1", "mean": -1.05, "tensor": [[-1.22, 0, 0], [0, -1.07, 0.15], [0, 0.13, -0.85]]}, {"site": "O2", "mean": -1.11, "tensor": [[-0.75, 0, 0], [0, -0.79, 0.22], [0, 0.22, -1.8]]}, {"site": "H1", "mean": 0.53, "tensor": [[0.65, 0, 0], [0, 0.59, 0.11], [0, 0.01, 0.35]]}, {"site": "H2", "mean": 0.59, "tensor": [[0.56, 0, 0], [0, 0.73, 0.17], [0, 0.17, 0.49]]}, {"site": "Se", "mean": 3.52, "tensor": [[4.26, 0, 0], [0, 4.19, 0.31], [0, 0.36, 2.11]]}, {"site": "Cl1", "mean": -1.31, "tensor": [[-0.74, 0, 0], [0, -2.35, -0.43], [0, -0.54, -0.83]]}, {"site": "Cl2", "mean": -1.21, "tensor": [[-0.62, 0, 0], [0, -2.37, 0.16], [0, 0.18, -0.64]]}, {"site": "Cl3", "mean": -1.21, "tensor": [[-2.28, -0.01, 0.09], [-0.04, -0.67, 0.03], [0.15, 0, -0.67]]}], "infrared_active_frequencies_cm-1": [47, 53, 55, 56, 56, 63, 68, 70, 74, 74, 78, 83, 87, 89, 92, 102, 110, 115, 118, 126, 127, 129, 134, 140, 141, 147, 154, 161, 164, 181, 186, 194, 203, 241, 245, 266, 288, 295, 300, 305, 328, 447, 926, 942, 1618, 1628, 3688, 3689, 3800, 3803], "permittivity_that_each_adds": [0.0, 0.32, 0.23, 0.04, 0.01, 0.03, 1.21, 0.24, 0.82, 0.61, 0.36, 0.01, 0.0, 0.02, 0.05, 0.0, 0.06, 0.0, 0.03, 0.01, 0.01, 0.03, 0.1, 0.0, 0.04, 0.12, 0.01, 0.05, 0.01, 1.43, 0.11, 0.0, 0.42, 0.0, 0.02, 0.03, 0.22, 0.16, 0.0, 0.05, 0.01, 0.1, 0.02, 0.0, 0.01, 0.0, 0.0, 0.0, 0.0, 0.0], "other_optical_frequencies_cm-1": [36, 48, 51, 61, 66, 90, 121, 125, 159, 173, 284, 351, 431], "highest_polar_longitudinal_frequency_cm-1": 3803}, "structure": {"cell": {"a": 10.445, "b": 9.981, "c": 9.229}, "sites": [["Rb", "8b", 0.2141, 0.2411, 0], ["O", "4a", 0, 0.04, 0.9975], ["O", "4a", 0, 0.4546, 0.9498], ["H", "4a", 0, 0.0035, 0.4041], ["H", "4a", 0, 0.0331, 0.5663], ["Se", "4a", 0, 0.4876, 0.7785], ["Cl", "4a", 0, 0.2421, 0.7017], ["Cl", "4a", 0, 0.2654, 0.2897], ["Cl", "8b", 0.2376, 0.4955, 0.7492]], "relaxed_in": "r²SCAN", "starting_structure": "a measured one from the Crystallography Open Database"}, "ground_state": {"method": "r²SCAN", "program": "dft", "energy_above_hull_meV_per_atom": 0, "magnetic_order": "none"}, "notes_on_the_results": {"notes": ["Of the 7.06 that the ions add to the mean permittivity, 1.43 comes from the vibration at 181 cm⁻¹ (kinetic energy 44% Cl, 36% Se and 11% H), 1.21 from that at 68 cm⁻¹ (68% Rb and 25% Cl) and 0.82 from that at 74 cm⁻¹ (47% Rb, 31% Cl and 13% Se). The lowest vibration that adds 0.1 or more is at 53 cm⁻¹ (69% Rb, 15% Cl and 11% Se), and adds 0.32. The polar vibrations' mean frequency, weighted by what each adds and taken over inverse squares, is 86 cm⁻¹.", "The lowest optical vibration's kinetic energy is 74% Rb and 21% Cl, and the highest one's 93% H."], "on_the_method": {"known_error": "In our tests against measurements, in r²SCAN, electronic permittivities of main-group and closed-shell compounds were typically 4% too high (65 crystals), and static ones under 20 were 4% off (85, mostly measured at room temperature), but no tested crystal was molecular or hydrogen-bonded."}}, "run_times": {"this_property": ["r²SCAN DFPT Γ-point phonons, permittivity and Born charges with their ground state (22 atoms, 32 k-points, further k-points of its own for the field's response): 2.4 min on 16 vCPUs (Intel Xeon)."]}}